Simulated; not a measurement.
{"case": "Zr in place of Ti at the interface of C54-TiSi₂(111) on Si(001)", "method": "The results below are calculated by density functional theory, and not measured. Each follows the name of its functional. The learned potential PET-MAD relaxed 250 starting structures. From its lowest and displacements of the best, r²SCAN in our DFT code (PAW, 500 eV, Gaussian smearing of 0.1 eV) relaxed 18 to 0.02 eV/Å on a shifted 3×2 k-mesh, and gave the listed sites' values on 6×4. The slab has a dipole correction. Its two ends are held, at the distance that PET-MAD's relaxation or else the clean cell gave, unless r²SCAN's stress across it was over 0.3 GPa and so reset that. HSE06, also in our DFT code, ran on the whole cell at r²SCAN's structures. Its value is its difference from r²SCAN on 3×2, added to r²SCAN's. Taking that on 2×1 instead moves the energies and shifts that are given by up to 0.01 eV. For 2 of HSE06's sites our DFT code warned that a state with a gap or unpaired electrons might lie lower, which wasn't pursued. Band edges are the bulk crystal's in the same functional, placed in the cell by the potential at its atoms. For the lower density, only each region's lowest site, and any undistorted rival of a distorted one, were relaxed again by r²SCAN in a wider cell, with spin where they had it and values on 3×3. The meshes leave a change of under about 0.03 eV between the densities unresolved. A site has spin only where a moment is given. Nothing has spin–orbit coupling.", "check_against_measurements": "This method failed its check against measurements: r²SCAN missed 14 segregation and partition energies at silicides and germanides by 0.46 eV (root mean square), against 0.28 eV for guessing zero, though nearly all of those rest on one study each and about half weren't at equilibrium. Its shifts at the lowest site missed 22 measured changes in the effective barrier, mostly at unknown densities of dopant, by 0.26 eV, against 0.29 eV for guessing no change, and had the right sign for only 11 of the 15 that were 0.1 eV or more. No measurement tested the segregation energy from the semiconductor's interior, which site is lowest, the barriers themselves, or any value in HSE06 or at the lower density.", "numerical_checks": "In 24 cases at contacts, r²SCAN single points in VASP came within 0.08 eV of our DFT code's for one segregation energy each and any shift, and a finer k-mesh moved those by up to 0.04 eV. A longer search found no lower site for that energy but for a form of Se in Si that only a dense sheet can take. A slab thinner by a fifth moved four dopants' energies at one contact by up to 0.07 eV from the semiconductor's interior and 0.13 eV from the metal's.", "limits": "This is one ordered interface at 0 K, with one dopant atom in each cell. It has no steps, dislocations, vacancies, clusters or second phases, which can dominate a real sample, and nothing tests whether so much of the dopant would dissolve.", "interface": "Calculated figures here are r²SCAN's, unless another method is named. C54-TiSi₂ (space group Fddd, with a = 8.23, b = 4.78 and c = 8.52 Å before straining) is laid with its (111) face on Si(001), and its [1 0 −1] direction along the semiconductor's [1 1 0]. The semiconductor has r²SCAN's own lattice, and the contact is strained to fit it, by −2.5% along that direction and +1.2% across it, with a shear strain of 1.3%. That leaves it under a mean compression of 1.7 GPa, which a relaxed film lacks. That stress raises a dopant's energy inside the contact by about 0.05 eV for each 5 Å³ that it adds, and does the opposite for one that shrinks the crystal. This orientation was picked because it fits a small cell, and needn't be the one in which a real film grows. The Si ends in a plane of 6 Si, with 2 bonds between those atoms. The next plane has 1 Si, and the one over it 4 Ti and 3 Si. At the interface, 1 Si lies off the contact's own sites, and is counted with it. The bonds from the semiconductor to the contact, up to 1.2 times the sum of the covalent radii, are 19 Si–Ti of 2.52 to 3.12 Å and 5 Si–Si of 2.36 to 2.57 Å. The slab has 30 Å of the semiconductor under 16 Å of the contact. The contact's far face is held on the strained crystal's sites, and is bare. Hydrogen closes every bond of the semiconductor's far face. The learned potential PET-MAD searched over where each crystal ends and how the two lie, with single atoms of Ti and Si added or removed, and r²SCAN relaxed 10 of its lowest structures. The lowest of those was taken. Short anneals with that potential then found no lower arrangement of the same atoms. The search may have missed a lower structure, and kept only abrupt ones, so any mixing or further reaction of the two crystals is left out. The structure wasn't compared with a measured one.", "definitions": "The segregation energy is that of the cell with Zr on the lowest site found at the interface, less that with it on the lowest found in one side's interior, both in place of Ti. It is negative where the dopant prefers the interface, which reaches from about 4.0 Å under the boundary to 3.9 Å over it. The boundary is the height at which Si, below, meets C54-TiSi₂. The energies in sites count from that lowest site at the interface. Every cell is neutral and has one dopant, so in an interior too the dopants form a sheet. Its carriers can pass to the other side, 1 to 2 nm away, so that reference isn't a bulk crystal's at a set Fermi level. The shift is the doped cell's barrier for electrons less the clean cell's, from the electrostatic potential at the deep atoms of each side, so that it includes any band bending in the first 1 to 2 nm. The barrier for holes changes by as much the other way. A barrier lies between the Fermi level and a band edge of bulk Si, and is negative where the Fermi level is in that band. Zr was also tried in place of Si or as an interstitial, with DFT only where the potential put that near the lowest. Sites that replace different atoms are compared at the chemical potentials that the crystals Si and TiSi₂ set.", "dopant_density_in_1e14_per_cm2": 1.12, "segregation_energy_eV": {"from the interior of C54-TiSi₂": {"r2SCAN": -0.77, "HSE06": -0.78}}, "electron_barrier_shift_eV": {"r2SCAN": -0.02, "HSE06": -0.02}, "lowest_site_at_the_interface": {"relaxed_in": "r2SCAN", "place": "the second atomic layer of C54-TiSi₂", "sort": "in place of Ti", "height_over_the_boundary_A": 0.7, "neighbours": "10 Si at 2.64 to 3.02 Å and 3 Ti at 3.07 to 3.31 Å", "replaces_atom": 171}, "barriers_eV": {"r2SCAN": {"clean": {"for electrons": 0.34, "for holes": 0.44}, "doped": {"for electrons": 0.32, "for holes": 0.46}}, "HSE06": {"clean": {"for electrons": 0.49, "for holes": 0.66}, "doped": {"for electrons": 0.47, "for holes": 0.68}}}, "at_a_lower_density_in_r2SCAN": {"dopant_density_in_1e14_per_cm2": 0.56, "segregation_energy_eV": {"from the interior of C54-TiSi₂": -0.77}, "electron_barrier_shift_eV": -0.01, "neighbours_at_the_interface": "10 Si at 2.64 to 3.01 Å and 3 Ti at 3.08 to 3.29 Å"}, "over_all_sorts_of_site_in_r2SCAN": {"lowest_sort": {"at the interface": "in place of Ti", "inside Si": "as an interstitial", "inside C54-TiSi₂": "in place of Ti"}, "segregation_energy_eV": {"from the interior of Si": -4.08, "from the interior of C54-TiSi₂": -0.77}, "electron_barrier_shift_eV": -0.02}, "sites": [{"relaxed_in": "r2SCAN", "place": "the interior of Si", "sort": "as an interstitial", "height_over_the_boundary_A": -14.2, "neighbours": "10 Si at 2.51 to 2.83 Å", "moment_muB": {"r2SCAN": 1.2}, "counts_as_the_interface": false, "energy_eV": {"r2SCAN": 4.08}, "raises_the_upper_ends_levels_against_the_lowers_by_eV": {"r2SCAN": 0.19}}, {"relaxed_in": "r2SCAN", "place": "the second atomic layer of C54-TiSi₂", "sort": "in place of Ti", "height_over_the_boundary_A": 0.7, "neighbours": "10 Si at 2.61 to 3.13 Å and 3 Ti at 3.13 to 3.26 Å", "replaces_atom": 181, "counts_as_the_interface": true, "energy_eV": {"r2SCAN": 0.16}, "electron_barrier_shift_eV": {"r2SCAN": -0.05}}, {"relaxed_in": "r2SCAN", "place": "the second atomic layer of C54-TiSi₂", "sort": "in place of Ti", "height_over_the_boundary_A": 0.7, "neighbours": "10 Si at 2.64 to 3.02 Å and 3 Ti at 3.07 to 3.31 Å", "replaces_atom": 171, "counts_as_the_interface": true, "energy_eV": {"r2SCAN": 0.0, "HSE06": 0.0}, "electron_barrier_shift_eV": {"r2SCAN": -0.02, "HSE06": -0.02}}, {"relaxed_in": "r2SCAN", "place": "the second atomic layer of C54-TiSi₂", "sort": "in place of Ti", "height_over_the_boundary_A": 0.8, "neighbours": "10 Si at 2.64 to 3.01 Å and 3 Ti at 3.03 to 3.33 Å", "replaces_atom": 161, "counts_as_the_interface": true, "energy_eV": {"r2SCAN": 0.19}, "electron_barrier_shift_eV": {"r2SCAN": 0.01}}, {"relaxed_in": "r2SCAN", "place": "the third atomic layer of C54-TiSi₂", "sort": "in place of Ti", "height_over_the_boundary_A": 1.5, "neighbours": "10 Si at 2.61 to 3.39 Å and 4 Ti at 3.15 to 3.47 Å", "replaces_atom": 172, "counts_as_the_interface": true, "energy_eV": {"r2SCAN": 0.35}, "electron_barrier_shift_eV": {"r2SCAN": -0.01}}, {"relaxed_in": "r2SCAN", "place": "the interior of C54-TiSi₂", "sort": "in place of Ti", "height_over_the_boundary_A": 9.3, "neighbours": "10 Si at 2.59 to 2.85 Å and 4 Ti at 3.08 to 3.27 Å", "replaces_atom": 209, "counts_as_the_interface": false, "energy_eV": {"r2SCAN": 0.77, "HSE06": 0.78}}], "change_in_an_electrons_potential_energy": {"about": "In r²SCAN, with the dopant on that lowest site: the median over the other atoms in slices of 4 Å, against the deep atoms of Si.", "height_over_the_boundary_A": [-30, -26, -22, -18, -14, -10, -6, -2, 2, 6, 10, 14], "eV": [0.0, 0.0, 0.0, 0.0, 0.0, 0.0, 0.0, 0.01, 0.02, 0.01, 0.02, 0.02]}, "structures": {"about": "Cartesian positions in Å, both relaxed in r²SCAN. The doped one has the lowest site at the interface, and began from PET-MAD's relaxed structure. Atoms count from 1.", "cell": [[7.6993, 0.0, 0.0], [0.0, 11.5489, 0.0], [0.0, 0.0, 60.6625]], "boundary_z": 38.3, "held_atoms": [1, 2, 9, 10, 17, 18, 25, 26, 33, 34, 41, 42, 49, 50, 51, 52, 53, 54, 55, 56, 57, 58, 59, 60, 203, 204, 205, 206, 219, 220, 221, 222, 235, 236, 237, 238, 251, 252, 253, 254], "clean": ["Si 1.613 9.619 7.873", "Si 1.961 11.544 9.159", "Si 3.881 7.694 10.517", "Si 3.844 9.618 11.877", "Si 5.769 5.768 13.237", "Si 5.772 7.693 14.598", "Si 7.697 3.843 15.958", "Si 7.697 5.767 17.319", "Si 1.613 1.920 7.873", "Si 1.961 3.844 9.159", "Si 3.881 11.543 10.518", "Si 3.844 1.919 11.877", "Si 5.769 9.618 13.237", "Si 5.772 11.542 14.598", "Si 7.697 7.692 15.958", "Si 7.697 9.617 17.319", "Si 1.613 5.769 7.873", "Si 1.961 7.694 9.159", "Si 3.881 3.844 10.517", "Si 3.844 5.769 11.877", "Si 5.769 1.918 13.237", "Si 5.772 3.843 14.597", "Si 7.697 11.542 15.958", "Si 7.697 1.918 17.319", "Si 5.462 9.619 7.874", "Si 5.810 11.544 9.159", "Si 0.032 7.694 10.517", "Si 7.694 9.618 11.877", "Si 1.920 5.768 13.237", "Si 1.922 7.693 14.597", "Si 3.847 3.843 15.957", "Si 3.847 5.767 17.319", "Si 5.462 1.920 7.873", "Si 5.811 3.844 9.159", "Si 0.032 11.543 10.517", "Si 7.694 1.919 11.877", "Si 1.920 9.618 13.237", "Si 1.922 11.542 14.597", "Si 3.847 7.692 15.958", "Si 3.847 9.617 17.319", "Si 5.462 5.769 7.874", "Si 5.810 7.694 9.159", "Si 0.032 3.844 10.517", "Si 7.694 5.769 11.877", "Si 1.920 1.918 13.237", "Si 1.922 3.843 14.597", "Si 3.847 11.542 15.958", "Si 3.847 1.918 17.318", "H 0.140 9.620 7.670", "H 2.180 9.618 6.500", "H 0.139 1.919 7.671", "H 2.179 1.920 6.500", "H 0.139 5.769 7.670", "H 2.180 5.769 6.500", "H 6.028 9.619 6.500", "H 3.989 9.619 7.672", "H 3.989 1.919 7.672", "H 6.028 1.919 6.500", "H 6.028 5.769 6.500", "H 3.989 5.769 7.673", "Si 1.922 1.918 18.679", "Si 1.922 3.842 20.042", "Si 3.847 11.541 21.400", "Si 3.848 1.915 22.763", "Si 5.773 9.617 24.120", "Si 5.771 11.537 25.488", "Si 7.699 7.697 26.848", "Si 7.698 9.619 28.219", "Si 1.932 5.773 29.555", "Si 1.918 7.683 30.941", "Si 3.842 3.825 32.275", "Si 1.922 5.766 18.680", "Si 1.922 7.691 20.041", "Si 3.847 3.842 21.404", "Si 3.848 5.766 22.766", "Si 5.772 1.914 24.126", "Si 5.774 3.837 25.489", "Si 7.696 11.537 26.847", "Si 0.001 1.908 28.211", "Si 1.924 9.614 29.587", "Si 1.938 11.531 30.966", "Si 3.855 7.686 32.285", "Si 1.922 9.616 18.680", "Si 1.923 11.542 20.039", "Si 3.847 7.690 21.402", "Si 3.847 9.617 22.761", "Si 5.773 5.765 24.128", "Si 5.775 7.696 25.483", "Si 0.002 3.836 26.849", "Si 0.001 5.767 28.201", "Si 1.923 1.901 29.579", "Si 1.928 3.847 30.904", "Si 3.872 0.005 32.345", "Si 5.771 1.918 18.679", "Si 5.771 3.842 20.041", "Si 7.696 11.542 21.398", "Si 7.696 1.914 22.763", "Si 1.921 9.619 24.119", "Si 1.923 11.538 25.488", "Si 3.843 7.698 26.831", "Si 3.843 9.607 28.213", "Si 5.761 5.772 29.539", "Si 5.775 7.672 30.925", "Si 7.695 3.896 32.238", "Si 5.772 5.767 18.680", "Si 5.772 7.691 20.041", "Si 7.696 3.840 21.403", "Si 7.696 5.765 22.763", "Si 1.922 1.913 24.123", "Si 1.921 3.838 25.482", "Si 3.847 11.536 26.853", "Si 3.846 1.913 28.212", "Si 5.768 9.608 29.574", "Si 5.761 11.537 30.927", "Si 7.689 7.646 32.308", "Si 5.771 9.616 18.679", "Si 5.771 11.542 20.038", "Si 7.696 7.691 21.402", "Si 7.696 9.619 22.759", "Si 1.921 5.765 24.123", "Si 1.918 7.695 25.477", "Si 3.844 3.836 26.844", "Si 3.842 5.775 28.182", "Si 5.775 1.917 29.570", "Si 5.760 3.863 30.905", "Si 7.678 11.518 32.282", "Si 3.830 5.750 33.620", "Si 5.869 1.981 35.017", "Si 5.734 3.862 36.501", "Si 0.124 11.241 37.838", "Si 3.899 9.591 33.672", "Si 5.705 5.711 35.012", "Si 5.696 7.583 36.441", "Si 7.649 4.513 37.838", "Si 3.860 1.950 33.712", "Si 5.806 9.567 35.093", "Si 5.909 0.021 36.325", "Si 0.091 7.155 37.721", "Si 0.005 5.739 33.724", "Si 1.812 1.990 34.929", "Si 1.864 3.818 36.444", "Si 3.823 0.622 37.142", "Si 7.676 9.575 33.644", "Si 1.980 5.737 35.074", "Si 1.965 7.712 36.377", "Si 3.824 2.926 37.617", "Si 7.666 1.963 33.528", "Si 1.930 9.582 34.946", "Si 1.792 0.007 36.178", "Si 3.771 7.650 37.939", "Ti 1.725 3.331 39.183", "Ti 4.665 9.131 40.071", "Si 3.154 7.198 40.528", "Si 3.262 5.378 38.974", "Si 2.482 4.306 41.379", "Ti 2.464 0.499 42.938", "Ti 5.565 6.344 43.834", "Si 4.046 4.374 44.209", "Si 4.740 5.311 41.680", "Si 3.982 2.467 42.602", "Ti 5.539 0.287 39.170", "Ti 0.909 6.141 40.026", "Si 6.990 4.340 40.477", "Si 7.066 2.334 39.066", "Si 6.293 1.379 41.383", "Ti 6.310 9.157 42.975", "Ti 1.717 3.456 43.843", "Si 0.180 1.515 44.238", "Si 0.859 2.430 41.706", "Si 0.127 11.156 42.688", "Ti 1.539 9.011 39.182", "Ti 4.736 3.364 40.068", "Si 3.208 1.419 40.447", "Si 3.116 11.001 39.068", "Si 2.390 10.050 41.391", "Ti 2.454 6.279 42.959", "Ti 5.562 0.557 43.862", "Si 4.027 10.153 44.234", "Si 4.690 11.066 41.708", "Si 3.981 8.251 42.633", "Ti 5.570 6.324 39.160", "Ti 0.888 0.459 40.163", "Si 7.080 10.033 40.670", "Si 6.706 9.175 38.554", "Si 6.286 7.250 41.322", "Ti 6.304 3.389 42.945", "Ti 1.711 9.206 43.854", "Si 0.184 7.255 44.225", "Si 0.868 8.129 41.669", "Si 0.132 5.358 42.611", "Si 3.283 1.521 45.115", "Ti 3.290 9.270 46.703", "Ti 6.403 3.544 47.595", "Si 4.872 1.588 47.964", "Si 5.558 2.528 45.438", "Si 4.819 11.232 46.355", "Si 4.126 10.286 48.872", "Ti 4.119 6.479 50.450", "Ti 7.243 0.750 51.350", "Si 5.714 10.343 51.711", "Si 6.411 11.287 49.181", "Si 5.654 8.439 50.104", "Si 4.971 7.536 52.580", "Ti 4.974 3.731 54.163", "Si 7.246 8.537 52.907", "Si 6.501 5.692 53.809", "Si 7.137 10.178 45.141", "Ti 7.141 6.381 46.703", "Ti 2.553 0.657 47.596", "Si 1.024 10.248 47.968", "Si 1.709 11.179 45.443", "Si 0.969 8.343 46.348", "Si 0.275 7.399 48.870", "Ti 0.271 3.592 50.449", "Ti 3.393 9.412 51.350", "Si 1.865 7.455 51.710", "Si 2.560 8.399 49.181", "Si 1.805 5.549 50.106", "Si 1.121 4.649 52.580", "Ti 1.124 0.843 54.163", "Si 3.396 5.649 52.907", "Si 2.651 2.805 53.809", "Si 3.284 7.298 45.125", "Ti 3.294 3.498 46.695", "Ti 6.403 9.315 47.602", "Si 4.873 7.357 47.967", "Si 5.558 8.289 45.449", "Si 4.818 5.463 46.340", "Si 4.127 4.511 48.867", "Ti 4.120 0.705 50.452", "Ti 7.243 6.523 51.352", "Si 5.715 4.566 51.711", "Si 6.410 5.513 49.181", "Si 5.655 2.664 50.102", "Si 4.971 1.762 52.580", "Ti 4.974 9.505 54.163", "Si 7.246 2.762 52.907", "Si 6.501 11.466 53.809", "Si 7.133 4.417 45.113", "Ti 7.140 0.613 46.700", "Ti 2.555 6.428 47.599", "Si 1.020 4.477 47.970", "Si 1.712 5.407 45.443", "Si 0.973 2.573 46.355", "Si 0.277 1.624 48.869", "Ti 0.271 9.368 50.449", "Ti 3.395 3.637 51.348", "Si 1.866 1.680 51.710", "Si 2.560 2.625 49.179", "Si 1.805 11.325 50.103", "Si 1.121 10.423 52.580", "Ti 1.124 6.618 54.163", "Si 3.396 11.424 52.907", "Si 2.651 8.579 53.809"], "doped": ["Si 1.613 9.619 7.788", "Si 1.961 11.544 9.073", "Si 3.881 7.692 10.435", "Si 3.844 9.616 11.796", "Si 5.769 5.765 13.157", "Si 5.771 7.689 14.520", "Si 7.696 3.838 15.882", "Si 7.696 5.762 17.245", "Si 1.613 1.920 7.788", "Si 1.961 3.844 9.073", "Si 3.881 11.542 10.435", "Si 3.844 1.917 11.796", "Si 5.769 9.615 13.157", "Si 5.771 11.539 14.520", "Si 7.696 7.688 15.882", "Si 7.696 9.612 17.245", "Si 1.613 5.769 7.788", "Si 1.961 7.694 9.073", "Si 3.881 3.842 10.434", "Si 3.844 5.767 11.795", "Si 5.769 1.915 13.157", "Si 5.771 3.840 14.519", "Si 7.696 11.537 15.883", "Si 7.696 1.913 17.245", "Si 5.462 9.619 7.788", "Si 5.810 11.544 9.074", "Si 0.032 7.692 10.434", "Si 7.694 9.616 11.795", "Si 1.919 5.765 13.157", "Si 1.922 7.689 14.520", "Si 3.846 3.839 15.882", "Si 3.846 5.762 17.245", "Si 5.462 1.920 7.788", "Si 5.811 3.844 9.074", "Si 0.032 11.542 10.434", "Si 7.694 1.917 11.796", "Si 1.919 9.615 13.158", "Si 1.922 11.539 14.520", "Si 3.846 7.687 15.882", "Si 3.846 9.612 17.245", "Si 5.462 5.769 7.788", "Si 5.810 7.694 9.074", "Si 0.032 3.842 10.434", "Si 7.694 5.767 11.795", "Si 1.919 1.915 13.158", "Si 1.922 3.840 14.520", "Si 3.846 11.537 15.882", "Si 3.846 1.913 17.244", "H 0.140 9.620 7.585", "H 2.180 9.619 6.415", "H 0.139 1.919 7.586", "H 2.179 1.920 6.415", "H 0.139 5.769 7.585", "H 2.180 5.769 6.415", "H 6.028 9.619 6.415", "H 3.989 9.619 7.587", "H 3.989 1.920 7.586", "H 6.028 1.920 6.415", "H 6.028 5.769 6.415", "H 3.989 5.769 7.587", "Si 1.922 1.912 18.607", "Si 1.921 3.835 19.972", "Si 3.846 11.534 21.332", "Si 3.846 1.908 22.697", "Si 5.771 9.608 24.055", "Si 5.769 11.527 25.423", "Si 7.697 7.685 26.786", "Si 7.696 9.608 28.157", "Si 1.930 5.761 29.497", "Si 1.915 7.672 30.882", "Si 3.835 3.808 32.217", "Si 1.921 5.760 18.608", "Si 1.921 7.684 19.971", "Si 3.846 3.834 21.335", "Si 3.847 5.758 22.699", "Si 5.770 1.905 24.061", "Si 5.772 3.829 25.425", "Si 7.694 11.526 26.784", "Si -0.003 1.896 28.149", "Si 1.922 9.602 29.525", "Si 1.936 11.520 30.903", "Si 3.851 7.675 32.229", "Si 1.921 9.610 18.608", "Si 1.922 11.535 19.969", "Si 3.846 7.683 21.334", "Si 3.846 9.608 22.694", "Si 5.772 5.756 24.062", "Si 5.774 7.686 25.419", "Si 0.000 3.826 26.787", "Si -0.002 5.756 28.142", "Si 1.920 1.888 29.515", "Si 1.925 3.831 30.843", "Si 3.867 -0.009 32.286", "Si 5.770 1.912 18.607", "Si 5.770 3.835 19.971", "Si 7.695 11.535 21.330", "Si 7.695 1.907 22.697", "Si 1.920 9.609 24.054", "Si 1.922 11.529 25.424", "Si 3.843 7.687 26.770", "Si 3.843 9.596 28.152", "Si 5.759 5.760 29.485", "Si 5.774 7.661 30.872", "Si 7.695 3.879 32.183", "Si 5.771 5.760 18.608", "Si 5.771 7.685 19.970", "Si 7.695 3.833 21.334", "Si 7.695 5.757 22.696", "Si 1.921 1.904 24.059", "Si 1.920 3.829 25.420", "Si 3.846 11.525 26.790", "Si 3.846 1.902 28.151", "Si 5.767 9.596 29.517", "Si 5.760 11.524 30.873", "Si 7.690 7.635 32.256", "Si 5.771 9.610 18.607", "Si 5.770 11.535 19.968", "Si 7.695 7.683 21.333", "Si 7.695 9.610 22.692", "Si 1.920 5.756 24.059", "Si 1.916 7.685 25.415", "Si 3.844 3.826 26.783", "Si 3.841 5.764 28.124", "Si 5.773 1.904 29.512", "Si 5.758 3.848 30.851", "Si 7.681 11.507 32.227", "Si 3.821 5.734 33.558", "Si 5.862 1.962 34.960", "Si 5.735 3.844 36.435", "Si 0.084 11.269 37.798", "Si 3.891 9.580 33.620", "Si 5.698 5.684 34.940", "Si 5.686 7.560 36.352", "Si 7.653 4.499 37.759", "Si 3.854 1.932 33.658", "Si 5.806 9.559 35.031", "Si 5.891 0.008 36.280", "Si 0.029 7.076 37.627", "Si 0.005 5.723 33.667", "Si 1.812 1.969 34.886", "Si 1.868 3.798 36.401", "Si 3.816 0.631 37.116", "Si 7.682 9.568 33.593", "Si 1.979 5.713 35.024", "Si 1.956 7.680 36.335", "Si 3.837 2.933 37.595", "Si 7.668 1.948 33.479", "Si 1.929 9.567 34.911", "Si 1.788 -0.007 36.154", "Si 3.827 7.623 37.879", "Ti 1.715 3.338 39.168", "Ti 4.650 9.128 40.052", "Si 3.186 7.156 40.535", "Si 3.251 5.376 38.948", "Si 2.478 4.312 41.366", "Ti 2.460 0.506 42.933", "Ti 5.564 6.346 43.834", "Si 4.042 4.380 44.210", "Si 4.745 5.306 41.681", "Si 3.986 2.471 42.609", "Ti 5.534 0.336 39.160", "Ti 0.904 6.141 40.006", "Si 6.996 4.338 40.474", "Si 7.064 2.361 39.047", "Si 6.288 1.392 41.372", "Ti 6.309 9.162 42.960", "Ti 1.717 3.457 43.838", "Si 0.180 1.512 44.230", "Si 0.856 2.433 41.700", "Si 0.122 11.156 42.662", "Zr 1.556 8.980 39.028", "Ti 4.736 3.373 40.057", "Si 3.186 1.462 40.466", "Si 3.149 11.083 39.092", "Si 2.395 10.053 41.391", "Ti 2.455 6.279 42.955", "Ti 5.560 0.560 43.853", "Si 4.023 10.159 44.227", "Si 4.691 11.074 41.692", "Si 3.975 8.256 42.627", "Ti 5.562 6.289 39.184", "Ti 0.875 0.474 40.137", "Si 7.047 10.042 40.622", "Si 6.613 9.167 38.484", "Si 6.278 7.256 41.320", "Ti 6.305 3.393 42.942", "Ti 1.707 9.210 43.842", "Si 0.182 7.258 44.221", "Si 0.860 8.127 41.666", "Si 0.132 5.361 42.608", "Si 3.283 1.524 45.111", "Ti 3.290 9.273 46.698", "Ti 6.402 3.546 47.592", "Si 4.871 1.589 47.961", "Si 5.559 2.528 45.435", "Si 4.819 11.235 46.349", "Si 4.125 10.288 48.868", "Ti 4.119 6.480 50.448", "Ti 7.242 0.751 51.348", "Si 5.714 10.343 51.710", "Si 6.410 11.288 49.178", "Si 5.653 8.440 50.102", "Si 4.971 7.536 52.580", "Ti 4.974 3.731 54.163", "Si 7.246 8.537 52.907", "Si 6.501 5.692 53.809", "Si 7.134 10.183 45.130", "Ti 7.140 6.384 46.699", "Ti 2.551 0.658 47.592", "Si 1.023 10.250 47.964", "Si 1.705 11.182 45.436", "Si 0.968 8.347 46.343", "Si 0.274 7.401 48.866", "Ti 0.270 3.593 50.448", "Ti 3.393 9.413 51.348", "Si 1.866 7.456 51.709", "Si 2.559 8.400 49.179", "Si 1.804 5.551 50.102", "Si 1.121 4.649 52.580", "Ti 1.124 0.843 54.163", "Si 3.396 5.649 52.907", "Si 2.651 2.805 53.809", "Si 3.283 7.302 45.119", "Ti 3.294 3.500 46.692", "Ti 6.402 9.318 47.596", "Si 4.872 7.360 47.964", "Si 5.557 8.293 45.444", "Si 4.818 5.465 46.338", "Si 4.126 4.513 48.864", "Ti 4.121 0.705 50.450", "Ti 7.243 6.524 51.350", "Si 5.714 4.567 51.711", "Si 6.410 5.514 49.179", "Si 5.654 2.665 50.099", "Si 4.971 1.762 52.580", "Ti 4.974 9.505 54.163", "Si 7.246 2.762 52.907", "Si 6.501 11.466 53.809", "Si 7.131 4.419 45.109", "Ti 7.139 0.614 46.696", "Ti 2.554 6.431 47.596", "Si 1.020 4.478 47.966", "Si 1.710 5.409 45.440", "Si 0.971 2.575 46.349", "Si 0.277 1.625 48.866", "Ti 0.270 9.369 50.448", "Ti 3.394 3.638 51.347", "Si 1.866 1.680 51.710", "Si 2.560 2.625 49.176", "Si 1.805 11.326 50.100", "Si 1.121 10.423 52.580", "Ti 1.124 6.618 54.163", "Si 3.396 11.424 52.907", "Si 2.651 8.579 53.809"]}, "run_times": ["r²SCAN relaxation in our DFT code, 19 runs (254 to 255 atoms): 345 to 674 s each on 16 vCPUs (AMD EPYC).", "search of the dopant's sites with the learned potential PET-MAD (254 atoms): 968 s on 16 vCPUs (Intel Xeon).", "r²SCAN single point in our DFT code, 9 runs (2 to 254 atoms): 3 to 870 s each on 16 vCPUs (AMD EPYC).", "r²SCAN single point in our DFT code, 9 runs (254 to 508 atoms): 364 to 842 s each on 32 vCPUs (AMD EPYC).", "run in our DFT code that needed a larger machine (255 atoms): 622 s on 16 vCPUs (AMD EPYC).", "r²SCAN relaxation in our DFT code, 4 runs (255 to 508 atoms): 752 to 870 s each on 32 vCPUs (AMD EPYC).", "run in our DFT code that needed a larger machine (255 atoms): 924 s on 60 vCPUs (Intel Xeon).", "r²SCAN single point in our DFT code (255 atoms): 760 s on 60 vCPUs (Intel Xeon).", "HSE06 single point in our DFT code, 6 runs (254 atoms): 157 to 504 s each on 32 vCPUs (AMD EPYC).", "r²SCAN band edges of a bulk crystal in our DFT code, 2 runs (2 atoms): 5 s each on 16 vCPUs (AMD EPYC).", "HSE06 band edges of a bulk crystal in our DFT code (2 atoms): 7 s on 16 vCPUs (AMD EPYC)."]}